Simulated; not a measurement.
{"formula": "BaZr(PO4)2", "space_group": "C2/m", "property": "band gap", "method": {"name": "HSE06, without phonons or spin–orbit coupling, but for the values that name the coupling", "program": "dft"}, "notes": ["Coordinates of k are in the reciprocal axes of the conventional cell."], "values": {"band_gap_eV": 6.17, "gap_type": "indirect", "valence_top_at": "zone-boundary point k = (0, 0, 0.5)", "conduction_bottom_at": "Γ", "least_direct_gap_eV": 6.2, "least_direct_gap_at": "zone-boundary point k = (1, 0, 0)", "band_gap_with_spin_orbit_eV": 6.17}, "structure": {"cell": {"a": 8.565, "b": 5.334, "c": 7.911, "beta": 93.41}, "sites": [["Ba", "2a", 0, 0, 0], ["Zr", "2c", 0, 0, 0.5], ["P", "4i", 0.3638, 0, 0.7209], ["O", "4i", 0.2287, 0, 0.5846], ["O", "4i", 0.3124, 0, 0.9002], ["O", "8j", 0.0351, 0.2645, 0.3093]], "relaxed_in": "r²SCAN", "starting_structure": "a calculated one from the Materials Project"}, "ground_state": {"method": "r²SCAN", "program": "dft", "energy_above_hull_meV_per_atom": 0, "band_gap_eV": 4.97, "magnetic_order": "none"}, "notes_on_the_results": {"notes": ["Spin–orbit coupling doesn't change the gap in r²SCAN on this structure, and so is taken not to change HSE06's."], "on_the_method": {"known_error": "In our tests on 19 crystals other than halides to which it gave over 6 eV, HSE06 missed the measured gap, mostly an edge of absorption, by 0.65 eV on average, and was usually too narrow."}}, "run_times": {"this_property": ["HSE06 single point with band energies (12 atoms, 30 k-points, bands at 3 k-points): 57 s on 16 vCPUs (AMD EPYC).", "r²SCAN+SOC single point with band energies (12 atoms, 48 k-points, with a search for the band edges): 3.7 min on 16 vCPUs (AMD EPYC).", "Together these used 74 vCPU-minutes.", "Of these, the runs added for a study of the band edges with spin–orbit coupling used 59 vCPU-minutes."]}}